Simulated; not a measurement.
{"material": "amorphous SiO₂/largely crystalline HfO₂ with an oxide layer of 50% B and 50% Sc", "family": "dipole layers between amorphous silica and largely crystalline hafnia", "design": {"dopant": "B", "codopant": "Sc", "share": 50}, "added_cations_1e14_per_cm2": {"B": 3.63, "Sc": 3.63}, "method": "Learned potentials made this structure. NEP89 quenched the two films, and PET-MAD relaxed them, and then, with every mass set to 25 u, melted the middle of the stack at 5000 K, held it at 3200 K for 4.5 ps, cooled it to 1400 K in 9 ps and then to 100 K, and relaxed it. r²SCAN at 500 eV (PAW, Γ point, dipole correction) then relaxed it for up to 12 steps, towards 0.12 eV/Å. Atoms tagged 0 stayed where the potentials put them, and those tagged 2 moved as one body. The undoped stacks' and crystalline oxides' values were calculated beforehand in the DFT code, with the same PAW files. A threshold shift is the vacuum step of a blank, which is the same stack with a layer of HfO₂, less this stack's.", "check_against_measurements": "This method missed its check: for six elements, differences between mean shifts were 0.32 V off, where 0.25 was allowed and predicting no change gives 0.44. That supports a large change's direction, and not its size. The other quantities are unchecked. No measured shift was compared for B. Measured with Sc alone, in other stacks: −0.05 V for a whole film of its oxide, with fixed charge taken out (Adachi et al., ECS Transactions 11(4), 157, 2007).", "limits": "There is no silicon channel, gate metal or fixed charge, and the layer was put at the interface by hand. The potentials have no explicit long-range electrostatics. PET-MAD's energies favour large dipoles more than r²SCAN's do, so it probably exaggerates differences between layers. The slab's free faces can set its gap. The melt's height is fixed by an assumed volume for each oxide, which the added thickness mostly repeats.", "note": "This is one small glass. Its step scatters from glass to glass by 0.6 to 1.2 V, depending on the layer, so only the mean of many is a prediction. A state's shares are as the DFT code divides it among the atoms, and another division would give other shares.", "zero_of_the_shifts": "The blank only adds HfO₂ to HfO₂, which should shift nothing, yet its vacuum step lies 0.26 ± 0.05 V from that of the stack with no layer, for an unknown cause. So the zero of these shifts is unsure by about that much, and those from the blank were mostly more negative than the measured ones. This layer's mean shift is negative from the blank and positive from the stack with no layer, so the calculation doesn't show which way it moves a threshold.", "threshold_shift_of_all_cells_V": {"mean": -0.208, "standard_error": 0.075, "cells": 126, "mean_from_the_stack_with_no_layer": 0.061}, "r2SCAN": {"vacuum_step_hafnia_less_silica_eV": -0.161, "slab_gap_eV": 3.761, "highest_filled_state_shares": {"O": 0.95, "Si": 0.0, "Hf": 0.05, "B": 0.0, "Sc": 0.0}, "lowest_empty_state_shares": {"O": 0.41, "Si": 0.02, "Hf": 0.36, "B": 0.01, "Sc": 0.2}, "threshold_shift_V": -1.534, "largest_force_left_eV_per_angstrom": 0.119, "dopants": {"B": {"effective_coordination_number": 2.94, "oxygen_bond_angstrom": 1.373, "share_of_its_oxygens_on_Si": 0.0, "share_of_its_oxygens_on_Hf": 0.73}, "Sc": {"effective_coordination_number": 4.47, "oxygen_bond_angstrom": 2.045, "share_of_its_oxygens_on_Si": 0.5, "share_of_its_oxygens_on_Hf": 0.56}}, "Si_O_Si_bridges": 41, "oxygens_on_one_Si": 13, "O_O_bonds": 0}, "structure_from_the_learned_potentials": {"cell_angstrom": [10.5, 10.5, 29.0], "elements": "O O O O O Si Si O O O O O O O Si O O Si O O O Si Si Si Si O O Si O O O Si O Si O O O O O O O Si O O O Si O Si O O Si Si O O Si O Si O O Si Si O O O Si O Si O O Si O Si O O O O Hf Hf O Hf Hf O O O O O O O O Hf O O Hf Hf O Hf O Hf Hf O O O Hf O Hf Hf O Hf O Hf O O O O Hf O Hf Hf O Hf O Hf O Hf O O O O O O O O O O O O O O O Hf Hf Hf O O B O Sc O B B Sc O O O Sc Sc O O O B O O O O", "tags": "00010000110000011110000101110100111110010010011010111110110100111001111021121221221111122221212221111121122211212212122211121112221211222121211211111111111111111111", "positions_angstrom": [[8.595, 2.858, 5.373], [7.49, 2.323, 7.684], [4.572, 2.184, 7.968], [5.285, 6.364, 15.637], [8.938, 7.068, 8.625], [7.246, 3.088, 6.275], [4.482, 1.883, 6.379], [7.182, 4.684, 6.557], [7.575, 3.43, 12.004], [5.051, 0.062, 9.356], [0.291, 10.341, 8.038], [3.583, 8.041, 5.922], [9.866, 8.601, 6.332], [5.073, 6.066, 6.486], [10.054, 2.414, 5.976], [10.022, 4.597, 11.663], [1.709, 5.805, 12.197], [4.72, 1.641, 9.481], [3.378, 1.739, 10.416], [5.875, 2.416, 5.695], [7.478, 7.368, 6.523], [3.532, 6.531, 6.526], [8.811, 2.454, 8.606], [5.858, 8.244, 11.342], [6.568, 6.095, 7.06], [8.75, 3.701, 9.578], [2.84, 9.719, 10.663], [3.847, 0.906, 16.786], [2.935, 6.519, 8.046], [3.056, 4.638, 10.312], [10.207, 0.818, 5.638], [3.209, 9.513, 6.509], [2.201, 3.221, 12.797], [9.095, 8.522, 11.442], [1.026, 0.993, 11.669], [3.093, 0.655, 12.962], [9.007, 1.142, 9.496], [2.65, 5.409, 5.712], [6.499, 6.269, 8.681], [5.98, 2.374, 10.192], [4.184, 0.282, 6.134], [2.167, 3.931, 6.253], [0.941, 5.888, 9.691], [8.343, 9.506, 8.15], [10.048, 2.59, 7.586], [7.71, 6.724, 9.627], [5.431, 1.908, 12.699], [9.527, 10.202, 9.048], [7.88, 5.696, 10.8], [0.786, 3.398, 5.55], [2.736, 4.546, 11.96], [2.579, 0.662, 11.395], [9.89, 9.36, 10.347], [4.864, 8.129, 10.038], [0.411, 5.922, 11.244], [2.064, 4.099, 7.887], [3.946, 9.388, 9.524], [5.629, 9.567, 12.155], [1.741, 9.798, 5.914], [8.556, 4.268, 11.061], [8.673, 8.107, 7.356], [3.147, 9.31, 8.111], [9.974, 7.197, 11.627], [5.922, 6.927, 12.208], [8.286, 0.365, 13.132], [3.262, 2.797, 5.848], [2.335, 5.307, 8.958], [7.542, 8.14, 10.622], [7.632, 0.88, 11.741], [6.622, 2.134, 11.666], [8.753, 9.306, 12.78], [0.245, 10.005, 6.448], [3.998, 2.765, 23.56], [8.028, 2.902, 19.535], [1.923, 7.851, 16.073], [1.556, 2.764, 23.62], [1.024, 2.783, 17.566], [2.706, 4.514, 23.195], [9.206, 8.013, 21.606], [0.972, 1.584, 13.61], [0.117, 6.263, 22.096], [9.246, 9.768, 23.556], [10.423, 6.208, 19.958], [5.297, 6.25, 20.015], [5.107, 2.896, 19.894], [5.759, 7.723, 17.65], [8.304, 7.172, 16.371], [9.246, 2.768, 23.559], [6.804, 2.766, 23.613], [2.704, 1.013, 23.194], [6.485, 1.016, 21.795], [1.069, 0.1, 14.95], [7.952, 4.515, 23.187], [4.182, 8.001, 16.29], [1.556, 9.762, 23.619], [0.119, 2.765, 22.09], [9.208, 1.022, 21.602], [7.012, 0.227, 16.288], [1.051, 9.764, 16.635], [7.888, 8.747, 19.202], [2.823, 1.986, 17.389], [3.083, 9.923, 16.983], [2.705, 8.012, 23.196], [0.229, 0.887, 17.734], [4.303, 4.673, 19.388], [5.367, 6.266, 22.086], [6.481, 4.516, 21.796], [7.952, 8.014, 23.188], [4.006, 8.166, 14.24], [9.362, 1.073, 19.407], [3.958, 1.016, 21.608], [10.041, 4.286, 17.618], [6.805, 6.266, 23.612], [3.998, 9.768, 23.566], [9.604, 8.003, 19.467], [3.956, 8.02, 21.609], [6.799, 6.032, 17.021], [7.955, 1.016, 23.186], [1.234, 1.014, 21.804], [0.12, 9.763, 22.089], [2.422, 4.372, 18.443], [9.214, 4.583, 19.453], [5.473, 9.536, 15.78], [5.368, 2.765, 22.087], [0.088, 2.725, 19.672], [10.364, 9.799, 19.927], [7.082, 2.38, 16.312], [1.232, 4.516, 21.809], [1.558, 6.263, 23.627], [4.001, 6.266, 23.563], [9.521, 1.321, 13.534], [6.806, 9.766, 23.614], [3.519, 6.355, 17.87], [8.639, 9.544, 16.153], [9.203, 4.521, 21.604], [3.954, 4.519, 21.606], [9.246, 6.265, 23.567], [5.748, 4.356, 17.899], [1.233, 8.01, 21.807], [6.079, 8.127, 19.562], [5.367, 9.766, 22.09], [6.419, 2.444, 18.438], [5.275, 0.941, 17.558], [6.483, 8.017, 21.797], [1.265, 6.658, 15.824], [1.74, 5.502, 16.49], [4.857, 6.408, 13.708], [4.075, 4.774, 12.84], [2.545, 5.478, 17.602], [8.962, 8.316, 16.61], [9.891, 4.676, 15.69], [0.186, 6.413, 15.079], [7.79, 0.788, 18.201], [10.145, 8.314, 17.436], [4.782, 10.151, 13.84], [4.229, 2.835, 13.841], [5.721, 3.71, 14.822], [7.132, 0.38, 14.27], [7.755, 4.577, 15.728], [6.818, 3.519, 15.554], [7.931, 5.937, 18.795], [0.583, 2.988, 15.534], [5.314, 9.753, 20.016], [4.09, 1.274, 15.216]]}, "structure_after_r2SCAN": {"cell_angstrom": [10.5, 10.5, 29.0], "elements": "O O O O O Si Si O O O O O O O Si O O Si O O O Si Si Si Si O O Si O O O Si O Si O O O O O O O Si O O O Si O Si O O Si Si O O Si O Si O O Si Si O O O Si O Si O O Si O Si O O O O Hf Hf O Hf Hf O O O O O O O O Hf O O Hf Hf O Hf O Hf Hf O O O Hf O Hf Hf O Hf O Hf O O O O Hf O Hf Hf O Hf O Hf O Hf O O O O O O O O O O O O O O O Hf Hf Hf O O B O Sc O B B Sc O O O Sc Sc O O O B O O O O", "tags": "00010000110000011110000101110100111110010010011010111110110100111001111021121221221111122221212221111121122211212212122211121112221211222121211211111111111111111111", "positions_angstrom": [[8.595, 2.858, 5.373], [7.49, 2.323, 7.684], [4.572, 2.184, 7.968], [5.475, 6.47, 15.558], [8.938, 7.068, 8.625], [7.246, 3.088, 6.275], [4.482, 1.883, 6.379], [7.182, 4.684, 6.557], [7.664, 3.415, 11.979], [5.113, 0.052, 9.288], [0.291, 10.341, 8.038], [3.583, 8.041, 5.922], [9.866, 8.601, 6.332], [5.073, 6.066, 6.486], [10.054, 2.414, 5.976], [10.08, 4.606, 11.668], [1.782, 5.847, 12.163], [4.811, 1.631, 9.459], [3.494, 1.764, 10.403], [5.875, 2.416, 5.695], [7.478, 7.368, 6.523], [3.532, 6.531, 6.526], [8.811, 2.454, 8.606], [5.907, 8.283, 11.29], [6.568, 6.095, 7.06], [8.802, 3.721, 9.555], [2.92, 9.753, 10.653], [4.076, 1.038, 16.702], [2.935, 6.519, 8.046], [3.111, 4.676, 10.274], [10.207, 0.818, 5.638], [3.209, 9.513, 6.509], [2.309, 3.277, 12.742], [9.138, 8.516, 11.429], [1.127, 1.064, 11.614], [3.206, 0.71, 12.921], [9.016, 1.144, 9.484], [2.65, 5.409, 5.712], [6.499, 6.269, 8.681], [6.105, 2.341, 10.131], [4.184, 0.282, 6.134], [2.167, 3.931, 6.253], [0.947, 5.877, 9.68], [8.343, 9.506, 8.15], [10.048, 2.59, 7.586], [7.719, 6.72, 9.625], [5.537, 1.905, 12.632], [9.527, 10.202, 9.048], [7.934, 5.695, 10.791], [0.786, 3.398, 5.55], [2.819, 4.597, 11.918], [2.674, 0.703, 11.375], [9.922, 9.358, 10.332], [4.906, 8.136, 9.995], [0.462, 5.932, 11.243], [2.064, 4.099, 7.887], [3.992, 9.401, 9.498], [5.728, 9.635, 12.047], [1.741, 9.798, 5.914], [8.624, 4.274, 11.044], [8.673, 8.107, 7.356], [3.147, 9.31, 8.111], [10.019, 7.195, 11.618], [5.997, 6.965, 12.142], [8.411, 0.379, 13.081], [3.262, 2.797, 5.848], [2.335, 5.307, 8.958], [7.591, 8.144, 10.596], [7.768, 0.877, 11.679], [6.737, 2.111, 11.613], [8.824, 9.3, 12.77], [0.245, 10.005, 6.448], [4.317, 2.966, 23.377], [8.334, 3.092, 19.335], [2.148, 7.978, 15.998], [1.876, 2.965, 23.438], [1.279, 2.966, 17.42], [3.025, 4.714, 23.012], [9.525, 8.214, 21.423], [1.088, 1.66, 13.574], [0.436, 6.464, 21.913], [9.566, 9.969, 23.373], [10.724, 6.397, 19.769], [5.612, 6.414, 19.838], [5.412, 3.091, 19.736], [6.032, 7.874, 17.505], [8.538, 7.325, 16.148], [9.565, 2.969, 23.376], [7.124, 2.966, 23.43], [3.024, 1.214, 23.011], [6.805, 1.217, 21.612], [1.289, 0.18, 14.875], [8.271, 4.716, 23.004], [4.397, 8.118, 16.212], [1.875, 9.963, 23.436], [0.438, 2.966, 21.907], [9.528, 1.223, 21.42], [7.197, 0.364, 16.193], [1.282, 9.903, 16.571], [8.182, 8.878, 19.018], [3.056, 2.155, 17.232], [3.304, 10.072, 16.931], [3.024, 8.213, 23.013], [0.458, 1.08, 17.566], [4.587, 4.861, 19.236], [5.686, 6.467, 21.903], [6.801, 4.717, 21.613], [8.272, 8.215, 23.005], [4.197, 8.247, 14.167], [9.632, 1.268, 19.234], [4.277, 1.217, 21.426], [10.322, 4.485, 17.409], [7.125, 6.467, 23.429], [4.318, 9.969, 23.383], [9.912, 8.199, 19.302], [4.276, 8.22, 21.426], [7.06, 6.188, 16.863], [8.274, 1.217, 23.003], [1.553, 1.215, 21.622], [0.44, 9.964, 21.906], [2.687, 4.529, 18.292], [9.521, 4.781, 19.272], [5.643, 9.671, 15.704], [5.687, 2.966, 21.904], [0.386, 2.926, 19.474], [10.669, 9.994, 19.734], [7.291, 2.517, 16.131], [1.551, 4.717, 21.626], [1.877, 6.464, 23.444], [4.32, 6.467, 23.38], [9.646, 1.315, 13.502], [7.125, 9.967, 23.431], [3.756, 6.54, 17.779], [8.822, 9.702, 15.996], [9.522, 4.722, 21.421], [4.273, 4.72, 21.423], [9.566, 6.466, 23.384], [6.01, 4.517, 17.729], [1.553, 8.211, 21.624], [6.363, 8.312, 19.403], [5.686, 9.967, 21.907], [6.693, 2.623, 18.286], [5.506, 1.115, 17.458], [6.802, 8.217, 21.614], [1.544, 6.771, 15.696], [2.125, 5.601, 16.265], [4.972, 6.447, 13.671], [4.173, 4.839, 12.759], [2.834, 5.62, 17.445], [9.181, 8.472, 16.421], [10.097, 4.795, 15.482], [0.453, 6.523, 14.967], [8.04, 0.951, 18.059], [10.359, 8.468, 17.251], [4.946, 10.251, 13.771], [4.387, 2.919, 13.774], [5.913, 3.852, 14.646], [7.223, 0.45, 14.168], [7.961, 4.707, 15.539], [7.02, 3.655, 15.376], [8.213, 6.083, 18.602], [0.776, 3.099, 15.345], [5.646, 9.958, 19.832], [4.309, 1.376, 15.124]]}, "run_times": ["melt and quench of 2 cells with the learned potential PET-MAD, 64 runs (164 atoms): 2,344 to 6,112 s each on 4 vCPUs (AMD EPYC, Intel Xeon).", "r²SCAN relaxation, 128 runs (164 atoms): 100 to 1,274 s each on 16 vCPUs (AMD EPYC, Intel Xeon).", "HSE06 single point, 4 runs (164 atoms): 484 to 896 s each on 16 vCPUs (AMD EPYC, Intel Xeon)."]}